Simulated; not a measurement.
{"formula": "YNiPuO6", "space_group": "P-31c", "property": "orbital make-up of the electronic states", "method": {"name": "r²SCAN+U (U = 2.4 eV on Ni and 1 eV on Pu), with Löwdin's projections of the states", "program": "dft", "known_error": "We haven't tested it with a U on an f shell, and without a U another choice of orbitals often changes a share by 10 to 60% of itself, and typically moves a centre by 0.1 eV, or by 0.3 for an early metal's d and 0.7 for a metal's p."}, "notes": ["The DFT code projects the states on free atoms' orbitals, made orthogonal by Löwdin's method, and our own script averages over energy, so counts and shares are approximate.", "A shell's centre is the mean energy of the middle 80% of its filled states, over all its element's atoms, and its marks are the means around their 10% and 90% points. Its count includes its share of the bonds, so a formally empty shell has one too.", "What a shell has below the lowest energy that is counted, as in the 2s bands of N, O and F, is left out, so its count can be short.", "Energies are from the valence-band top, and states are counted down to −12 eV. A shell may have gaps between its marks, so its centre is a mean and needn't be a level. Weight in a distant band can pull a mark far out, and the centre too.", "The U lowers the filled states of the shell that it acts on and raises the empty ones, so these figures depend on its size.", "In reality the 5f states of Pu are much changed by spin–orbit coupling and by correlation, which are left out, so their figures are only a rough guide.", "The shares of the highest filled and the lowest empty state are means over any states that are degenerate with them. Those within 0.3 eV can differ, since a flatter band nearby can outweigh that state.", "The rest of the states lies in shells that aren't named, such as most elements' outer s, or in no orbital, as between the atoms. Most metals' empty p shells aren't projected on, so their neighbours' counts and shares take in part of that weight.", "The d shells of Y and Pu are wide enough to take in part of the neighbours' states, so their weight in the filled states can be too high.", "The remaining notes are on the crystal's structure and ground state.", "In our tests on oxides, the gap in r²SCAN with a U missed measured ones by 0.5 eV on average, and was about as often too wide as too narrow.", "With spin–orbit coupling a gap in r²SCAN+U is usually too narrow, so it needn't be nearer the real one than the gap without.", "r²SCAN+U can choose the wrong magnetic order, or give one to a crystal that really has none."], "caution": "The crystal's structure or ground state is in some doubt; see the notes after the results.", "values": {"filled_shells": {"Y 4d": {"electrons_per_atom": 1.0, "centre_eV": -2.98, "lower_mark_eV": -4.6, "upper_mark_eV": -0.8}, "Ni 3d": {"electrons_per_atom": 8.2, "centre_eV": -2.54, "lower_mark_eV": -5.0, "upper_mark_eV": -0.6}, "Pu 6d": {"electrons_per_atom": 1.6, "centre_eV": -3.97, "lower_mark_eV": -5.0, "upper_mark_eV": -2.1}, "Pu 5f": {"electrons_per_atom": 4.7, "centre_eV": -2.2, "lower_mark_eV": -3.7, "upper_mark_eV": -1.1}, "O 2p": {"electrons_per_atom": 4.6, "centre_eV": -2.53, "lower_mark_eV": -4.5, "upper_mark_eV": -0.6}}, "shares_within_0.3_eV_of_the_valence_band_top_percent": {"O 2p": 70, "Ni 3d": 20, "Pu 5f": 4, "Y 4d": 1, "the rest": 4}, "shares_within_0.3_eV_of_the_conduction_band_bottom_percent": {"Pu 5f": 78, "O 2p": 17, "Ni 3d": 1, "Y 4d": 1, "the rest": 3}, "shares_of_the_highest_filled_state_percent": {"O 2p": 72, "Ni 3d": 20, "Pu 5f": 2, "Y 4d": 1, "the rest": 5}, "shares_of_the_lowest_empty_state_percent": {"Pu 5f": 82, "O 2p": 11, "Y 4d": 2, "Ni 3d": 1, "the rest": 4}}, "structure": {"cell": {"a": 5.217, "c": 9.931}, "sites": [["Y", "2b", 0, 0, 0], ["Ni", "2c", "1/3", "2/3", 0.25], ["Pu", "2d", "2/3", "1/3", 0.25], ["O", "12i", 0.0085, 0.3547, 0.6373]], "relaxed_in": "r²SCAN+U (U = 2.4 eV on Ni and 1 eV on Pu)", "starting_structure": "a calculated one from the Alexandria database"}, "ground_state": {"method": "r²SCAN+U", "program": "dft", "energy_above_hull_meV_per_atom": 126, "magnetic_order": "antiferromagnetic"}, "notes_on_the_results": {"notes": ["The remaining notes are on the crystal's structure and ground state.", "The ground state's moments on plutonium are the spins alone, without the orbital moments that spin–orbit coupling brings. The real moments on plutonium, and their order, may be quite different, or they may vanish.", "The electrons with a U may settle in several states, and this is the lowest that a search found in this cell."]}, "run_times": {"this_property": ["r²SCAN+U single point with density of states (18 atoms, 108 k-points, 864-point k-mesh for the density of states, spin-polarised): 88 s on 16 vCPUs (Intel Xeon)."]}}